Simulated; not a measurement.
{"formula": "LiSn2SeS3", "space_group": "R-3m", "property": "optical response and colour of a metal", "method": {"name": "r²SCAN", "program": "dft", "known_error": "In our tests on 21 metals, its reflectance near 633 nm missed the measured one by 4 percentage points in the median, but by 19 to 28 in copper, TiN and AuAl₂, and in an earlier test by 38 in VN."}, "notes": ["The spectrum is that of independent particles, without local fields or spin–orbit coupling. The free electrons' damping isn't calculated, but taken as 0.1 eV. The transitions between bands are smeared by 0.1 eV, and their lifetimes, which would smooth peaks and dips, are left out.", "A reflectance is a flat surface's at normal incidence, and the colour is that of its mirror reflection in daylight. They and ε are means over polarisations. The film is free-standing and has that mean ε, and the sunlight is AM1.5G. The sphere is far smaller than the wavelength, and a value for a range is a mean over photon energy.", "The lowest plasmon is taken as the first energy at which ε₁ rises through zero with an ε₂ under 2, or under 5 if that zero is sharp. The strongest peak of energy loss can lie far higher."], "values": {"unscreened_plasma_energy_of_free_electrons_eV": 2.5, "least_unscreened_plasma_energy_over_polarisations_eV": 2.4, "polarisation_of_plasmon_and_onset": "along c", "lowest_plasmon_eV": 1.04, "interband_onset_eV": 0.45, "width_of_clear_window_above_plasmon_eV": 1.38, "reflectance_percent": {"450 nm": 28, "550 nm": 25, "633 nm": 21, "650 nm": 20}, "permittivity_at_633_nm": {"ε1": 7.3, "ε2": 0.18}, "interband_ε2": {"0.5 eV": 3.0, "0.75 eV": 2.5, "1 eV": 0.78, "1.25 eV": 0.15, "1.5 eV": 0.0, "2 eV": 0.18, "3 eV": 4.6, "5 eV": 9.8}, "colour_CIELAB": {"L*": 56, "a*": -2, "b*": -6, "C*": 6}, "sunlight_absorbed_by_an_opaque_piece_percent": 76, "daylight_through_a_10_nm_film_percent": 77, "width_of_hyperbolic_range_eV": 0.0, "absorption_of_a_small_sphere_in_water_um2_per_um3": {"400 to 700 nm": 3.2, "700 to 1350 nm": 3.0}, "mean_interband_ε2_from_800_to_2500_nm": 1.3}, "structure": {"cell": {"a": 7.66, "c": 19.32}, "sites": [["Li", "6c", 0, 0, 0.3918], ["Sn", "3a", 0, 0, 0], ["Sn", "9d", 0.5, 0, 0.5], ["Se", "6c", 0, 0, 0.2505], ["S", "18h", 0.1595, 0.8405, 0.0928]], "relaxed_in": "r²SCAN", "starting_structure": "a calculated one from the Alexandria database"}, "ground_state": {"method": "r²SCAN", "program": "dft", "energy_above_hull_meV_per_atom": 48, "magnetic_order": "none"}, "notes_on_the_results": {"notes": ["The free electrons' plasma energy is 2.50 eV (2.4 across c and 2.7 along c). The plasmon is given for light polarised along c, where the crystal conducts best. With the transitions between bands, the lowest plasmon lies at 1.04 eV, where that polarisation's ε₁ rises through zero and ε₂, with the free electrons' part, is 1.3. By axis, the lowest plasmons are: 0.95 eV across c and 1.04 eV along c.", "Up to 8 eV, the mean ε₂ of the transitions between bands has local peaks of 3.9 at 0.6 eV and 12 at 5.5 eV. For light polarised along c, the ε₂ of the transitions between bands first reaches 1 at 0.45 eV. It stays under 1 from the plasmon up to 2.42 eV, which is a clear window of 1.38 eV.", "At 633 nm, depending on the polarisation, it reflects 22% across c and 20% along c, a contrast of 2 points.", "Between 0.5 and 5 eV, a small sphere of it in water absorbs with its most prominent peak at 0.84 eV, where its cross-section for each volume is 31 μm² per μm³ and ε is −4.0 + 2.6i for the polarisation that absorbs most. The sphere's plasmon needs ε₁ near −3.5 and a small ε₂.", "From 5.78 eV to 6.13 eV, ε₁ is negative for one polarisation and positive for another, and that is the widest of several such stretches. But to count as hyperbolic it has to be larger in size than ε₂ in both, and no such range is 0.05 eV wide. Within that stretch it comes nearest at 6.00 eV, where ε is 2.0 + 12i across c and −2.2 + 13i along c."]}, "run_times": {"this_property": ["r²SCAN single point with independent-particle optics (14 atoms, 6×6×6 k-mesh, 160 bands, k·p interpolation between the k-points): 4.4 min on 4 vCPUs (Intel Xeon)."]}}